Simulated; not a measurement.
{"formula": "CsSbO3", "space_group": "R-3", "property": "orbital make-up of the electronic states", "method": {"name": "r²SCAN+rVV10, with Löwdin's projections of the states", "program": "our DFT code", "known_error": "In our tests on 61 crystals, our DFT code and VASP agreed within 0.05 eV on a centre and 1 point on a share nine times in ten, but another choice of orbitals often changes a share by 10 to 60% of itself, and typically moves a centre by 0.1 eV, or by 0.3 for an early metal's d and 0.7 for a metal's p."}, "notes": ["Our DFT code projects the states on free atoms' orbitals, made orthogonal by Löwdin's method, and our own script averages over energy, so counts and shares are approximate.", "A shell's centre is the mean energy of the middle 80% of its filled states, over all its element's atoms, and its marks are the means around their 10% and 90% points. Its count includes its share of the bonds, so a formally empty shell has one too.", "What a shell has below the lowest energy that is counted, as in the 2s bands of N, O and F, is left out, so its count can be short.", "Energies are from the valence-band top, and states are counted down to −12 eV, or −17 for Cs 5p and Sb 5s. A shell may have gaps between its marks, so its centre is a mean and needn't be a level. Weight in a distant band can pull a mark far out, and the centre too.", "The shares of the highest filled and the lowest empty state are means over any states that are degenerate with them. Those within 0.3 eV can differ, since a flatter band nearby can outweigh that state.", "The empty d shell of Cs isn't projected on, so the other atoms' shares take in part of that weight.", "These states are calculated without spin–orbit coupling, which would split Cs 5p and Sb 5p.", "The remaining notes are on the crystal's structure and ground state.", "The gap in r²SCAN+rVV10 is typically 20 to 30% too narrow, by our tests."], "caution": "Some of these results are doubtful; see the notes after them.", "values": {"filled_shells": {"Cs 5p": {"electrons_per_atom": 5.9, "centre_eV": -6.22, "lower_mark_eV": -7.1, "upper_mark_eV": -4.7}, "Sb 5s": {"electrons_per_atom": 0.7, "centre_eV": -7.31, "lower_mark_eV": -8.6, "upper_mark_eV": -5.5}, "Sb 5p": {"electrons_per_atom": 1.1, "centre_eV": -3.7, "lower_mark_eV": -5.1, "upper_mark_eV": -2.4}, "O 2p": {"electrons_per_atom": 5.1, "centre_eV": -1.64, "lower_mark_eV": -5.1, "upper_mark_eV": -0.2}}, "shares_within_0.3_eV_of_the_valence_band_top_percent": {"O 2p": 95, "the rest": 5}, "shares_within_0.3_eV_of_the_conduction_band_bottom_percent": {"Sb 5s": 27, "O 2p": 27, "the rest": 46}, "shares_of_the_highest_filled_state_percent": {"O 2p": 95, "the rest": 5}, "shares_of_the_lowest_empty_state_percent": {"Sb 5s": 25, "O 2p": 23, "the rest": 52}}, "structure": {"cell": {"a": 5.462, "c": 21.493}, "sites": [["Cs", "6c", 0, 0, 0.13], ["Sb", "6c", 0, 0, 0.3339], ["O", "18f", -0.0015, 0.4093, 0.0535]], "relaxed_in": "r²SCAN+rVV10", "starting_structure": "a calculated one, made by putting other elements into a structure from the Materials Project or the Crystallography Open Database and relaxing it with the learned potential PET-OMat"}, "ground_state": {"method": "r²SCAN+rVV10", "program": "our DFT code", "energy_above_hull_meV_per_atom": 0, "magnetic_order": "none"}, "notes_on_the_results": {"notes": ["The highest energy at which Cs 5p holds most of the states is −5.25 eV, with no empty range between that and the next filled states.", "The rest of the states lies in shells that aren't named, such as most elements' outer s, or in no orbital, as between the atoms. At the conduction-band bottom it is so large that the named shells are a poor description. Most metals' empty p shells aren't projected on, so their neighbours' counts and shares take in part of that weight.", "The remaining notes are on the crystal's structure and ground state.", "The crystal's relaxation moved far from the starting structure.", "The crystal's strongest bonds, judged by their lengths, formed layers before its relaxation, and now form a three-dimensional network."]}, "run_times": {"this_property": ["Our DFT code, r²SCAN+rVV10 single point with density of states (10 atoms, 6×6×6 k-mesh, 12×12×12 k-mesh for the density of states): 31 s on 16 vCPUs (Intel Xeon)."]}}